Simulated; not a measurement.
{"formula": "TaCoAu", "space_group": "Cmcm", "property": "orbital make-up of the electronic states", "method": {"name": "r²SCAN, with Löwdin's projections of the states", "program": "our DFT code", "known_error": "In our tests on 61 crystals, our DFT code and VASP agreed within 0.05 eV on a centre and 1 point on a share nine times in ten, but another choice of orbitals often changes a share by 10 to 60% of itself, and typically moves a centre by 0.1 eV, or by 0.3 for an early metal's d and 0.7 for a metal's p."}, "notes": ["Our DFT code projects the states on free atoms' orbitals, made orthogonal by Löwdin's method, and our own script averages over energy, so counts and shares are approximate.", "A shell's centre is the mean energy of the middle 80% of its filled states, over all its element's atoms, and its marks are the means around their 10% and 90% points. Its count includes its share of the bonds, so a formally empty shell has one too.", "Energies are from the Fermi level, and states are counted down to −12 eV, or −17 for Ta 5d. A shell may have gaps between its marks, so its centre is a mean and needn't be a level. Weight in a distant band can pull a mark far out, and the centre too.", "Densities of states are of both spins, and are converged to about 5%, except beside narrow peaks and in dips. Those at the Fermi level are averaged over about 0.1 eV, so beside a steep edge they take in its tail.", "The rest of the states lies in shells that aren't named, such as most elements' outer s, or in no orbital, as between the atoms. Most metals' empty p shells aren't projected on, so their neighbours' counts and shares take in part of that weight.", "These states are calculated without spin–orbit coupling, which would split Au 5d and Ta 5d.", "The remaining notes are on the crystal's structure and ground state.", "r²SCAN puts the magnetic metals Cr, Fe and Co too low in energy beside many of their compounds, so one that has been made can seem unstable, most of all where that element is among its competing phases.", "A non-collinear magnetic order, of which none was calculated, may be lower.", "r²SCAN can give a metal moments that are too large, or that the real one lacks, and can choose the wrong order."], "caution": "The crystal's structure or ground state is in some doubt; see the notes after the results.", "structure": {"cell": {"a": 3.038, "b": 15.619, "c": 3.856}, "sites": [["Ta", "4c", 0, 0.0963, 0.25], ["Co", "4c", 0, 0.4581, 0.25], ["Au", "4c", 0, 0.2954, 0.25]], "relaxed_in": "r²SCAN", "starting_structure": "a calculated one from the Alexandria database"}, "values": {"filled_shells": {"Ta 5d": {"electrons_per_atom": 4.1, "centre_eV": -2.75, "lower_mark_eV": -5.8, "upper_mark_eV": -0.5}, "Co 3d": {"electrons_per_atom": 7.8, "centre_eV": -2.5, "lower_mark_eV": -4.4, "upper_mark_eV": -0.9}, "Au 5d": {"electrons_per_atom": 9.6, "centre_eV": -4.98, "lower_mark_eV": -6.6, "upper_mark_eV": -2.8}}, "states_at_the_fermi_level_per_eV_per_atom": 0.37, "mean_states_per_eV_per_atom_in_ranges_from_the_fermi_level": {"−1.5 to 0 eV": 0.85, "−0.3 to 0 eV": 0.52, "0 to 0.3 eV": 0.43, "0 to 1.5 eV": 0.62}, "shares_at_the_fermi_level_percent": {"Ta 5d": 43, "Co 3d": 28, "Au 5d": 5, "the rest": 23}, "states_at_the_fermi_level_per_eV_per_atom_of_its_element": {"Ta 5d": 0.49, "Co 3d": 0.32, "Au 5d": 0.06}}, "ground_state": {"method": "r²SCAN", "program": "our DFT code", "energy_above_hull_meV_per_atom": 71, "magnetic_order": "antiferromagnetic"}, "notes_on_the_results": {"notes": ["Within 1.5 eV of the Fermi level the density of states, per eV and atom and averaged over about 0.1 eV, is highest (1.42) at the lower end of that range. Within 1.5 eV of the Fermi level it is lowest (0.37) at +0.05 eV.", "The remaining notes are on the crystal's structure and ground state.", "In its magnetic order, a distortion strains the crystal by up to 1.1% and shifts atoms by up to 0.05 Å, which is averaged out in the structure that is given."]}, "run_times": {"this_property": ["Our DFT code, r²SCAN single point with density of states (12 atoms, 720 k-points, 4,356-point k-mesh for the density of states, spin-polarised): 5.5 min on 16 vCPUs (Intel Xeon)."]}}